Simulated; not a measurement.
{"formula": "Cs2PbS2", "space_group": "P2_1/c", "property": "band gap", "method": {"name": "HSE06, without phonons or spin–orbit coupling, but for the values that name the coupling", "program": "dft", "known_error": "In our tests on 56 compounds of Tl, Pb or Bi, HSE06 without spin–orbit coupling missed the measured gap by 0.5 eV on average, and was usually too wide."}, "notes": ["The change that spin–orbit coupling makes to the gap is from HSE06 made self-consistent with it.", "In our tests on 16 gaps under 4 eV, HSE06 with the coupling was 0.2 eV narrower than measured on average, and it can be 1 eV narrower in an ionic crystal."], "caution": "The crystal's structure or ground state is in some doubt; see the notes after the results.", "values": {"band_gap_eV": 2.43, "gap_type": "direct", "valence_top_at": "Γ", "conduction_bottom_at": "Γ", "least_direct_gap_eV": 2.43, "band_gap_with_spin_orbit_eV": 2.24, "least_direct_gap_with_spin_orbit_eV": 2.24}, "structure": {"cell": {"a": 10.095, "b": 8.684, "c": 8.986, "beta": 107.46}, "sites": [["Cs", "4e", 0.0566, 0.2137, 0.0326], ["Cs", "4e", 0.3162, 0.6459, 0.9748], ["Pb", "4e", 0.3563, 0.1274, 0.8843], ["S", "4e", 0.1391, 0.5454, 0.2526], ["S", "4e", 0.432, 0.4874, 0.6776]], "relaxed_in": "r²SCAN+rVV10", "starting_structure": "a calculated one from the Alexandria database"}, "ground_state": {"method": "r²SCAN+rVV10", "program": "dft", "energy_above_hull_meV_per_atom": 4, "band_gap_eV": 2.01, "band_gap_with_spin_orbit_eV": 1.83, "magnetic_order": "none"}, "notes_on_the_results": {"notes": ["The remaining notes are on the crystal's structure and ground state.", "The crystal's relaxation moved far from the starting structure."]}, "run_times": {"this_property": ["HSE06 single point with band energies (20 atoms, 18 k-points, bands at 6 k-points): 28 s on 32 vCPUs (Intel Xeon).", "HSE06 single point (20 atoms, 6 k-points): 9 s on 16 vCPUs (AMD EPYC).", "HSE06+SOC single point (20 atoms, 6 k-points): 53 s on 16 vCPUs (AMD EPYC).", "Together these used 31 vCPU-minutes."]}}